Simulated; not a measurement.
{"formula": "Ba2MnPt4Sn3", "space_group": "P-4m2", "property": "relaxed structure and formation energy", "method": {"name": "r²SCAN", "program": "our DFT code", "known_error": "On magnetic metals in our tests, it missed measured formation enthalpies by 0.08 eV per atom and volumes by 2% on average. Its competing phases and elements may have used any of our builds. Put on one zero, their energies agreed within 0.13 meV per atom in nine of ten, but about one magnetic run in fifty ended in another state."}, "notes": ["A learned potential took the relaxation's first steps, and DFT finished it. No distortion of lower symmetry was looked for, except any that an order of spins or orbitals brings, so the crystal may be unstable against one.", "The values with spin–orbit coupling rest on a further run, with no atom moved and the spins started along c. All the others leave it out. In our tests on six compounds, our DFT code and VASP differed by 0.01 eV per atom on average in the coupling's effect on the formation energy.", "The hull is built from a list of measured and predicted phases of these elements, in the same method. Most of those were relaxed by a learned potential and then loosely by DFT, which in a few left the potential's cell as it was.", "In our tests the cohesive energies of 22 transition metals missed by 0.4 eV per atom on average, and a compound carries its elements' errors in proportion.", "The states at the Fermi level are averaged over about 0.1 eV.", "A label such as Pt1 counts that element's sites, in the structure's order.", "Our list of phases has no other structure of this formula, so none was compared.", "r²SCAN puts grey tin, the reference for Sn, about 0.1 eV per atom too far below white tin, the metal (against the real difference in Mehl et al., arXiv:2010.07168). So a metal's formation energy can be about 0.1 eV too high for each Sn atom, as our fit to measured intermetallics also finds, with a wide scatter. That changes its energy above the hull only where elemental Sn is a competing phase.", "r²SCAN can give a metal moments that are too large, or that the real one lacks, and can choose the wrong order."], "structure": {"cell": {"a": 4.712, "c": 10.693}, "sites": [["Ba", "2g", 0, 0.5, 0.2519], ["Mn", "1a", 0, 0, 0], ["Pt", "1c", 0.5, 0.5, 0.5], ["Pt", "1d", 0, 0, 0.5], ["Pt", "2g", 0, 0.5, 0.8777], ["Sn", "1b", 0.5, 0.5, 0], ["Sn", "2g", 0, 0.5, 0.6229]], "relaxed_in": "r²SCAN", "before_relaxation": {"source": "a calculated one from the Alexandria database", "space_group": "P-4m2", "cell": {"a": 4.722, "c": 10.85}, "sites": [["Ba", "2g", 0, 0.5, 0.2505], ["Mn", "1a", 0, 0, 0], ["Pt", "1c", 0.5, 0.5, 0.5], ["Pt", "1d", 0, 0, 0.5], ["Pt", "2g", 0, 0.5, 0.8751], ["Sn", "1b", 0.5, 0.5, 0], ["Sn", "2g", 0, 0.5, 0.6228]]}}, "values": {"formation_energy_eV_per_atom": -0.803, "energy_above_hull_meV_per_atom": 73, "cohesive_energy_eV_per_atom": 4.78, "band_gap_eV": 0.0, "states_at_fermi_level_per_eV_per_atom": 0.48, "unenhanced_sommerfeld_coefficient_mJ_per_K2_per_mol_of_atoms": 1.12, "density_g_per_cm3": 10.25, "volume_Å3_per_atom": 23.74, "magnetic_order": "antiferromagnetic", "kind_of_order_is_decided_in_this_method": true, "net_moment_μB_per_formula_unit": 0.0, "formation_energy_with_spin_orbit_eV_per_atom": -0.771, "band_gap_with_spin_orbit_eV": 0.0, "states_at_fermi_level_with_spin_orbit_per_eV_per_atom": 0.48, "dimensions_of_bonding": 3, "is_polar": false, "nearest_neighbours_Å": {"Mn–Pt": 2.69, "Pt–Sn": 2.69, "Ba–Pt": 3.55}, "neighbours": {"Ba": "8 Pt (4 at 3.55 and 4 at 3.61 Å), 2 Mn at 3.58 Å and 6 Sn (2 at 3.58 and 4 at 3.59 Å) [1 more Sn at 3.97 Å]", "Mn": "4 Pt at 2.69 Å, 4 Sn at 3.33 Å and 4 Ba at 3.58 Å", "Pt1 and Pt2": "4 Sn at 2.70 Å, 4 Pt at 3.33 Å and 4 Ba at 3.55 Å", "Pt3": "2 Mn at 2.69 Å, 3 Sn (2 at 2.69 and 1 at 2.72 Å) and 4 Ba at 3.61 Å", "Sn1": "4 Pt at 2.69 Å, 4 Mn at 3.33 Å and 4 Ba at 3.58 Å", "Sn2": "5 Pt (4 at 2.70 and 1 at 2.72 Å) and 4 Ba at 3.59 Å [1 more Ba at 3.97 Å]"}, "lowest_mixture_of_other_formulas": [{"formula": "BaPt2Sn2", "space_group": "P2_1/m", "share_of_atoms": 0.5, "formation_energy_eV_per_atom": -0.869, "structure_is_from": "OQMD"}, {"formula": "BaPtSn", "space_group": "P2_13", "share_of_atoms": 0.3, "formation_energy_eV_per_atom": -0.963, "structure_is_by_analogy": true}, {"formula": "MnPt", "space_group": "P4/mmm", "share_of_atoms": 0.2, "formation_energy_eV_per_atom": -0.76, "structure_is_from": "the Materials Project"}], "energy_above_that_mixture_meV_per_atom": 73}, "notes_on_the_results": {"notes": ["The formation energy is relative to bcc Ba, antiferromagnetic δ-Mn (lower in r²SCAN than its usual form), fcc Pt and grey Sn."]}, "run_times": {"relaxation_and_ground_state": ["The learned potential PET-OMat, first guess at the structure, which DFT may not use (10 atoms): 8 s on 4 vCPUs (Intel Xeon).", "Our DFT code, r²SCAN single point, 5 runs (spin-polarised): from 18 s (10 atoms, 36 k-points) to 47 s (20 atoms, 64 k-points, light settings) on 4 vCPUs (Intel Xeon), summing to 3.0 min.", "Our DFT code, r²SCAN single point, 4 runs (spin-polarised): from 19 s to 53 s (both of those: 20 atoms, 64 k-points, light settings) on 16 vCPUs, summing to 2.0 min.", "Our DFT code, r²SCAN relaxation, 4 runs (spin-polarised): from 14 s (10 atoms, 192 k-points, 6 steps) to 2.2 min (20 atoms, 243 k-points, 5 steps) on 16 vCPUs, summing to 4.3 min.", "Our DFT code, r²SCAN single point with band energies (20 atoms, 243 k-points, bands at 60 k-points, spin-polarised): 82 s on 16 vCPUs (AMD EPYC).", "Our DFT code, r²SCAN single point with density of states (20 atoms, 75 k-points, 600-point k-mesh for the density of states, spin-polarised): 64 s on 16 vCPUs (Intel Xeon).", "Our DFT code, r²SCAN+SOC single point with density of states (20 atoms, 75 k-points, 600-point k-mesh for the density of states): 1.8 min on 16 vCPUs (AMD EPYC).", "Together these used 3.0 vCPU-hours."]}}